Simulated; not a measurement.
{"what": "Modifying a surface, as before an etch: H replaced by I, on diamond(111), with one H on each top C atom", "coverage": "8 exchanges in the cell, which is 9.1 per nm², or 1/2 for each (1×1) cell of the unreconstructed face", "series": "The coverage changes, through 1, 4, 8 and 12 in the cell.", "method": "Plane-wave PAW DFT in our DFT code, with a smooth cutoff centred on 570 eV, a Γ-centred 3×3 mesh, a dipole correction, and Gaussian smearing of 0.02 eV, extrapolated to zero. Slabs and gases were relaxed in r²SCAN+rVV10. RPBE, rev-vdW-DF2 and HSE06 are single points on the r²SCAN+rVV10 structures and lattice, and of those only rev-vdW-DF2 has dispersion. The cell keeps the untreated lattice, so a modified layer can be strained. Energies have no zero-point, thermal or spin–orbit terms, and none is a barrier. Each slab's energy had a search for lower electronic states, spin-polarised ones included (a lighter one in HSE06). Each gas is the lowest of a few shapes, in each functional's own lowest spin, which needn't be the measured ground state.", "starting_surface": "C₉₆H₃₂, over 87.7 Å². The slab was cut from the bulk crystal, with 3 bilayers and an H-capped back. The lowest bilayer and its H are held.", "search": "Basin hopping with short anneals, on the learned potentials PET-MAD-XS and PET-MAD-S (1.6), which have no spin, tried 13,976 structures, with the added atoms on the surface, in its bonds and beneath it. From the lowest, 200 more were tried on another learned potential. In at least one round the lowest there didn't count, as part of its layer had come off or stood too high. The lowest structures at a lower coverage (repeated at other sites), at a neighbouring coverage (after a further search) and with other added elements were also tried here, first on a learned potential. The structure shown was missed by this coverage's own search, and made from the lowest with another element in the added one's place. The surface's own atoms could move, but none was added or lost beyond the exchange, which fixes only the net composition. A structure didn't count if a molecule had come off (but for a hydride that hydrogen bonds hold), if two like added atoms had bonded, if one lay among the held atoms, or if it stood over 6 Å above the starting top. DFT calculated 15 of them and relaxed 5, with PET-MAD-S choosing the optimiser's steps. The lowest in this cell needn't be the real surface's form, nor one that it can reach.", "known_errors": "This kind's check against measurements passed for structures, and missed for energies and levels. In r²SCAN+rVV10, 25 bond lengths of adatoms on metals, Si and Ge were off by a mean 1.3% (0.03 Å), and the commonest site was right in all 30 layers, though for I on Ni(100) the lowest structure was a rebuilt one, and not the measured overlayer. It overbound H, O, Cl and I on metals by a mean 12% of the bond to the free atom (0.41 eV in 14 cases, against a mark of 8%), and by 28% in the four with a halogen. On those 14, rev-vdW-DF2 erred by 12% and RPBE by 5%. They take the lowest calculated coverage, which can be below the measured one. In r²SCAN+rVV10, eight changes of a work function, ionisation energy or electron affinity were off by a mean 38% (0.51 eV, against a mark of 25%), and 11 of 12 measured signs were right. The largest error was 87% (2.6 eV), for O on diamond, where the search found a rebuilt layer that the real surface needn't have. No binding energy was checked on a semiconductor. Against nine measured enthalpies of reactions among main-group gases, the bare electronic energies were off by a mean 2% (0.16 eV) in r²SCAN+rVV10, 8% in RPBE, 5% in rev-vdW-DF2 and 2% in HSE06. Against four of tungsten's fluorides, which also lack spin–orbit coupling, r²SCAN+rVV10 overbound by a mean 7% (0.9 eV). Removal energies haven't been checked against measurements, and aren't etch rates. They can jump by several eV between coverages, with how well the hole heals. Of about 1,600 whose remaining atoms another calculation also reached, a fifth were over 10% lower with the rest in its lowest known form. RPBE's removal energies can be far below the others'. In one test each on Si, TiN and HfO₂, relaxing the slabs in RPBE at its own volume raised them by 1, 5 and 19% (up to 0.65 eV), which closed under a fifth of that difference. A second search, twice as hard and from another seed, ended over 0.05 eV a cell above or below the first in 3 of 78 plain overlayers, and in 33 of 76 rebuilt layers. Those 33 differed by a median 3% of the mean reaction energy (0.04 eV), and four by over 10%. On the same structures and one k-point, VASP differed from our DFT code by a mean 0.7% in both 173 reaction energies (0.01 eV) and 100 removal energies (0.03 eV).", "lowest_structure_in_r²SCAN+rVV10": "The added atoms lie on the surface, and break none of its back bonds. Of the added I, 8 pairs lie only 3.19 Å apart, against 2.67 in I₂(g). That is beyond our limit for a bond, and they may be partly bonded or only crowded.", "reaction_energies_eV (negative is downhill)": [{"reaction": "H(surface) + HI(g) → I(surface) + H₂(g)", "mean_from_the_starting_surface": {"r²SCAN+rVV10": 2.02, "RPBE": 2.59, "rev-vdW-DF2": 1.87, "HSE06": 2.47}, "methods_on_its_sign": "they agree", "mean_from_4_to_8_in_the_cell": {"r²SCAN+rVV10": 3.5, "RPBE": 4.09, "rev-vdW-DF2": 3.26, "HSE06": 3.95}}, {"reaction": "H(surface) + 1/2 I₂(g) → I(surface) + 1/2 H₂(g)", "mean_from_the_starting_surface": {"r²SCAN+rVV10": 1.97, "RPBE": 2.55, "rev-vdW-DF2": 1.86, "HSE06": 2.4}, "methods_on_its_sign": "they agree"}], "taking_off_an_atom": {"about": "The energy to take one atom of the surface into the gas, alone or with ligands from within 5 Å. PET-MAD-S ranked up to 12 unlike atoms that have enough within that reach, mostly with only their own and the nearest others, and DFT relaxed what the easiest of those left behind. That had no further search, so each value is an upper bound on its reaction's energy in this cell. A lone atom was taken from a modified site. Bonds and moves are net changes, since a like atom can drop into the hole. Only these products were tried.", "from_this_surface": [{"leaves_as": "CI₄(g)", "its_unpaired_electrons_in_r²SCAN+rVV10": 0, "energy_eV": {"r²SCAN+rVV10": 0.04, "RPBE": -3.37, "rev-vdW-DF2": 0.51, "HSE06": -0.93}, "methods_on_the_sign": "they disagree, though the two with dispersion agree", "bonds_cut": {"C–C": 3, "C–I": 3}, "its_ligands": "It had 1 of its 4 ligands, and took 3 from other atoms.", "atoms_tried": 4, "largest_move_of_the_rest_Å": 0.85, "doubts": ["Some of these results are doubtful; see the notes after them."], "notes_on_the_results": {"doubts": ["In r²SCAN+rVV10 the program warned of: unconfirmed state.", "In RPBE the program warned of: unconfirmed state.", "In rev-vdW-DF2 the program warned of: unconfirmed state."]}}, {"leaves_as": "CI₂(g)", "its_unpaired_electrons_in_r²SCAN+rVV10": 0, "energy_eV": {"r²SCAN+rVV10": 4.18, "RPBE": 1.48, "rev-vdW-DF2": 4.05, "HSE06": 3.88}, "methods_on_the_sign": "they agree", "bonds_cut": {"C–I": 1, "C–C": 3}, "its_ligands": "It had 1 of its 2 ligands, and took 1 from other atoms.", "atoms_tried": 4, "largest_move_of_the_rest_Å": 0.95}], "from_the_starting_surface": [{"leaves_as": "CH(g)", "its_unpaired_electrons_in_r²SCAN+rVV10": 1, "energy_eV": {"r²SCAN+rVV10": 11.48, "RPBE": 10.68, "rev-vdW-DF2": 11.51, "HSE06": 11.79}, "methods_on_the_sign": "they agree", "bonds_cut": {"C–C": 3}, "its_ligands": "It had 1 of its 1 ligand already.", "atoms_tried": 2, "largest_move_of_the_rest_Å": 0.11}], "gave_no_value": ["CI"]}, "the_modified_layer": {"about": "All in r²SCAN+rVV10, as means over each group. For the surface's own atoms, two numbers are the values before and after the modification. Bonds are judged by distance. A back bond joins two of the starting surface's atoms, other than H and terminal groups, and counts as broken once it's 25% longer or another atom has gone into it. ICOHP (more negative for a stronger covalent bond, and not a bond energy) and the bond order ICOBI come from our DFT code's own, still provisional projection, and compare only between bonds of the same elements. Bader's charges are left out where their basins are in doubt. Löwdin's depend on the projection, and show only trends.", "added_atoms": [{"atoms": "8 I, bonded to 1 C", "height_over_those_Å": 2.31, "Bader_charge_e": 0.0, "Löwdin_charge_e": 0.07, "I–C": {"length_Å": 2.361, "ICOHP_eV": -3.53, "ICOBI": 0.76}}], "lowest_and_highest_added_atom_over_the_starting_top_Å": [1.21, 1.21], "mean_distance_to_the_nearest_like_added_atom_Å": {"I": 3.19}, "the_surface's_atoms": [{"atoms": "8 C, bonded to 1 I of the added atoms", "rise_Å": 0.01, "Bader_charge_e": [0.02, -0.11], "change_of_Löwdin_charge_e": 0.09, "back_bonds_an_atom": {"before": 3.0, "kept": 3.0}, "kept_back_bonds": {"to": "C", "length_Å": [1.532, 1.526], "ICOHP_eV": [-10.78, -11.18], "ICOBI": [0.967, 0.982]}}], "broken_back_bonds_in_the_cell": 0}, "levels_eV": {"about": "The edges are the highest filled and lowest empty levels on the mesh, from the vacuum over the top face. The whole slab's are often states of its untreated back, so the upper half's take only levels with a third or more of their weight above about the starting slab's middle, and can jump by 1 eV or more as a level crosses that share. They are a thin slab's, which may be surface states, and aren't the bulk's ionisation energy or electron affinity.", "edges": {"r²SCAN+rVV10": {"before": {"whole_slab": [-3.81, -0.7], "upper_half": [-3.81, -0.7]}, "after": {"whole_slab": [-3.83, -3.35], "upper_half": [-3.83, -3.35]}}, "HSE06": {"before": {"whole_slab": [-4.24, -0.72], "upper_half": [-4.24, -0.72]}, "after": {"whole_slab": [-4.03, -3.05], "upper_half": [-4.03, -3.05]}}}, "rise_of_the_vacuum_level_over_the_held_atoms'_potential": {"r²SCAN+rVV10": 2.17, "RPBE": 2.03, "rev-vdW-DF2": 1.97, "HSE06": 2.13}}, "other_structures": {"others_that_r²SCAN+rVV10_relaxed_to_within_0.01_to_0.2_eV_a_cell": 0, "some_with_other_sites_or_bonds (which needn't be the next lowest)": [{"r²SCAN+rVV10_energy_above_this_one_eV_a_cell": 1.0, "added_atoms": "8 I bonded to 1 C. Broken bonds of the surface's own: 32. New ones: 16."}, {"r²SCAN+rVV10_energy_above_this_one_eV_a_cell": 1.09, "added_atoms": "8 I bonded to 1 C. Broken bonds of the surface's own: 24. New ones: 8."}, {"r²SCAN+rVV10_energy_above_this_one_eV_a_cell": 1.37, "added_atoms": "7 I bonded to 1 C; 1 I bonded to 2 C. Broken bonds of the surface's own: 32. New ones: 16."}]}, "structure": {"about": "Relaxed in r²SCAN+rVV10, in Cartesian Å, and without its 48 deepest atoms.", "cell": [[10.062, 0.0, 0.0], [-5.031, 8.714, 0.0], [0.0, 0.0, 26.0]], "added": ["I 5.31 2.45 10.02", "I -0.98 4.63 10.02", "I 1.54 0.27 10.02", "I 2.79 6.81 10.02", "I -0.26 7.73 10.02", "I 8.55 1.19 10.02", "I 2.26 3.37 10.02", "I 6.03 5.55 10.02"], "others": ["H 5.04 7.28 8.76", "H 1.27 5.10 8.76", "H 6.31 0.73 8.76", "H 7.56 2.92 8.76", "H 3.78 0.74 8.76", "H 3.79 5.08 8.76", "H -2.50 7.26 8.76", "H 0.02 2.90 8.76", "C -0.01 7.28 7.71", "C 6.27 5.10 7.71", "C 2.50 2.93 7.71", "C 8.79 0.75 7.71", "C 2.53 7.24 7.71", "C -1.25 5.06 7.71", "C 5.04 2.88 7.71", "C 1.27 0.70 7.71", "C 7.54 2.92 7.67", "C 1.26 5.09 7.67", "C 3.78 5.08 7.67", "C 5.03 7.27 7.67", "C -2.51 7.25 7.67", "C 3.77 0.74 7.67", "C 6.30 0.72 7.67", "C 0.01 2.90 7.67", "C 1.26 7.98 7.26", "C 3.77 8.00 7.26", "C -2.51 5.80 7.26", "C -0.01 5.82 7.26", "C 3.78 3.62 7.26", "C 6.28 3.64 7.26", "C 0.01 1.44 7.26", "C 2.51 1.46 7.26", "C -3.77 7.98 7.20", "C 5.04 1.45 7.20", "C -1.25 3.63 7.20", "C 2.52 5.80 7.20", "C 5.03 5.82 7.20", "C -1.26 7.99 7.20", "C 7.54 1.46 7.20", "C 1.26 3.64 7.20", "C -0.01 5.82 5.67", "C 1.26 7.98 5.67", "C 3.76 8.00 5.67", "C -2.51 5.80 5.67", "C 2.51 1.46 5.67", "C 3.78 3.62 5.67", "C 6.28 3.64 5.67", "C 0.00 1.44 5.67", "C -1.25 7.99 5.66", "C 2.52 5.81 5.66", "C 5.04 5.81 5.66", "C -3.77 7.99 5.66", "C 1.26 3.63 5.66", "C 5.03 1.46 5.66", "C 7.55 1.45 5.66", "C -1.26 3.63 5.66", "C 1.26 6.53 5.16", "C 2.51 8.71 5.16", "C 5.03 8.71 5.16", "C -1.26 6.53 5.16", "C 3.77 2.18 5.16", "C 5.03 4.36 5.16", "C 7.55 4.36 5.16", "C 1.26 2.18 5.16", "C 0.00 8.71 5.16", "C 3.77 6.54 5.16", "C -3.77 6.53 5.16", "C 2.51 0.00 5.16", "C 2.52 4.35 5.16", "C 6.29 2.18 5.16", "C -1.25 2.18 5.16", "C 0.00 4.36 5.16"]}, "run_times": ["r²SCAN+rVV10 relaxation of the starting surface in our DFT code, with other functionals' single points (128 atoms): 671 s on 16 vCPUs (AMD EPYC 9755).", "r²SCAN+rVV10 relaxations of a gas in our DFT code, with other functionals' single points, 6 runs (2 to 5 atoms): 29 to 1,543 s each on 8 vCPUs (AMD EPYC, AMD EPYC 9755, Intel Xeon).", "relaxations with the treatment undone, on the learned potential PET-MAD-S (1.6): 163 s on 16 vCPUs (AMD EPYC 9755).", "r²SCAN+rVV10 relaxations of the surfaces that products leave behind, in our DFT code, with other functionals' single points, 3 runs (123 to 126 atoms): 3,069 to 7,122 s each on 16 vCPUs (AMD EPYC 9755, Intel Xeon 6975P-C).", "HSE06 single points in our DFT code, from r²SCAN+rVV10's states, 2 runs (128 atoms): 67 to 100 s each on one H100.", "a look for atoms to remove, on the learned potential PET-MAD-S (1.6): 130 s on 16 vCPUs (AMD EPYC 9755).", "basin hopping on the learned potentials PET-MAD-XS and PET-MAD-S (1.6), 3 runs (128 atoms): 2,836 to 4,081 s each on 16 vCPUs (AMD EPYC).", "random changes to structures, with no calculation: 19 s on 4 vCPUs (AMD EPYC).", "relaxations with a learned potential, and not DFT, 2 runs (128 atoms): 4 to 35 s each on one shared H100.", "r²SCAN+rVV10 relaxations of a coverage's candidates in our DFT code, with other functionals' single points, 2 runs (128 atoms): 1,109 to 9,227 s each on 16 vCPUs (AMD EPYC 9755)."]}